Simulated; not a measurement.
{"formula": "Ba2RhOF6", "space_group": "Cc", "property": "band gap and magnetic moments under pressure", "method": {"name": "r²SCAN, from cells of slightly less and more volume with the shape and atoms relaxed, at 0 K", "program": "dft", "known_error": "In our tests of r²SCAN on nine mostly stiff crystals without moments, the gap's dE/d ln V was on average 1.0 eV from the measured one and its dE/dP 7 meV per GPa, though a soft crystal's error per GPa can be many times that, and those tests say nothing of a magnet's slopes."}, "notes": ["The remaining notes are on the crystal's structure and ground state.", "r²SCAN can choose the wrong magnetic order, or give one to a crystal that really has none."], "caution": "Some of these results are doubtful; see the notes after them.", "structure": {"cell": {"a": 11.445, "b": 9.377, "c": 7.035, "beta": 125.48}, "sites": [["Ba", "4a", 0, 0.1208, 0], ["Ba", "4a", 0.2022, 0.3291, 0.6559], ["Rh", "4a", 0.3762, 0.003, 0.5402], ["O", "4a", 0.368, 0.0738, 0.783], ["F", "4a", 0.0026, 0.1479, 0.3754], ["F", "4a", 0.0635, 0.4082, 0.1753], ["F", "4a", 0.1863, 0.089, 0.8893], ["F", "4a", 0.2796, 0.185, 0.3779], ["F", "4a", 0.318, 0.4619, 0.0504], ["F", "4a", 0.4762, 0.1721, 0.2089]], "relaxed_in": "r²SCAN", "starting_structure": "a guess, made by putting other elements into another crystal's structure, and relaxing or resizing it with learned potentials"}, "values": {"gap_slope_with_pressure_meV_per_GPa": -4.7, "gap_slope_with_log_volume_eV": 0.3, "least_direct_gap_slope_with_log_volume_eV": 0.36, "log_moment_slope_with_log_volume": 0.53, "hydrostatic_bulk_modulus_GPa": 64.5}, "ground_state": {"method": "r²SCAN", "program": "dft", "energy_above_hull_meV_per_atom": 3, "band_gap_eV": 0.48, "magnetic_order": "antiferromagnetic"}, "notes_on_the_results": {"notes": ["With 2% less and more volume (steps of 0.02 in ln V), and the shape and atoms relaxed, in the same magnetic order, the pressure changes by +1.36 and −1.22 GPa, which is a bulk modulus of 64.5 GPa. Each 1% of volume changes a by 0.41%, b by 0.32% and c by 0.19%, and the angles too.", "The r²SCAN gap changes by −6 meV when squeezed and by +6 meV when stretched, so dE/d ln V is 0.30 eV and dE/dP is −4.7 meV per GPa.", "The least direct gap changes by −8 meV when squeezed and by +7 meV when stretched, so its dE/d ln V is 0.36 eV and its dE/dP is −5.6 meV per GPa.", "The integral of the spin density's size, which is 0.06 μB per atom, changes by −1.07% when squeezed and by +1.04% when stretched, so d ln m/d ln V is 0.53.", "A slope of under 1 eV in the volume is within the method's error, so even its sign is unsure.", "The remaining notes are on the crystal's structure and ground state.", "In r²SCAN, a gap as narrow as this crystal's is often half the real one, or less."]}, "run_times": {"this_property": ["r²SCAN relaxation in a fixed cell, 7 runs (20 atoms, 140 k-points, spin-polarised): from 72 s (1 step) to 3.6 min (5 steps) on 16 vCPUs (AMD EPYC), summing to 19 min.", "r²SCAN single point with band energies, 3 runs (20 atoms, 140 k-points, bands at 79 k-points, spin-polarised): 79 s to 1.7 min each on 16 vCPUs (AMD EPYC), summing to 4.6 min.", "Together these used 6.3 vCPU-hours."]}}